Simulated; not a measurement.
{"formula": "MnGa", "space_group": "P4/mmm", "property": "phonon spectrum", "method": {"name": "harmonic phonons by finite displacements in r²SCAN", "program": "The DFT code for the forces and phonopy 4.13 for the interpolation, with our own scripts for the force constants and sums", "known_error": "In our tests on crystals that r²SCAN makes magnetic metals, the highest optical frequency at Γ, without any longitudinal shift, was typically 4% from the measured one and at worst 19% (12 crystals), but it gave a stable ferromagnet (hcp Co) a large imaginary mode in two programs."}, "notes": ["The force constants are from frozen waves at 8 distinct wavevectors, on a superlattice that is at least 7 Å across.", "The electrons are smeared by 0.15 eV, which weakens any anomaly that comes from the Fermi surface.", "On a superlattice under 10 Å across the displacements may be off by 5% or more, since it has few of the long waves on which they rest.", "The sums over the modes are given whether or not the crystal survives to each temperature, and leave out anharmonicity, thermal expansion, the electrons' part and the spins' part.", "The k-points can move a metal's low modes far: in our tests a denser mesh raised one by half in one metal, and made a large imaginary one real in another.", "An instability that the Fermi surface causes between the calculated wavevectors could be missed, as could a weak one to a uniform strain.", "The Debye temperature is that of a Debye spectrum with the same mean frequency, and can lie far from the usual one, which rests on the sound waves.", "The dispersion's lines are in the reciprocal axes of the conventional cell, and run from Γ up to the wave that doubles the primitive cell. A point with * is interpolated, which is least sure for the lowest branches, and can make a real mode imaginary. On a superlattice under 10 Å across, a low mode with * can be off by half or more, as one was in our test of HfVGe.", "The remaining notes are on the crystal's structure and ground state.", "r²SCAN can give a metal moments that are too large, or that the real one lacks, and can choose the wrong order.", "r²SCAN's large moments on Mn made several metals' volumes over 5% too large in our tests."], "caution": "The crystal's structure or ground state is in some doubt; see the notes after the results.", "structure": {"cell": {"a": 2.78, "c": 3.654}, "sites": [["Mn", "1a", 0, 0, 0], ["Ga", "1d", 0.5, 0.5, 0.5]], "relaxed_in": "r²SCAN", "starting_structure": "a calculated one from the Materials Project"}, "values": {"has_imaginary_modes": false, "highest_frequency_cm-1": 258, "optical_frequencies_at_gamma_cm-1": [185, 185, 228], "frequencies_at_zone_boundary_cm-1": {"R": [105, 132, 138, 152, 239, 258], "Z": [125, 125, 136, 136, 164, 174], "X": [128, 128, 163, 180, 191, 239], "A": [152, 168, 192, 192, 226, 226], "M": [166, 166, 166, 219, 247, 247]}, "dispersion_cm-1": {"(ζ, 0, 0)": {"ζ = 0": [0, 0, 0, 185, 185, 228], "ζ = 1/8*": [42, 50, 77, 180, 192, 224], "ζ = 1/4*": [78, 97, 141, 166, 211, 213], "ζ = 3/8*": [106, 138, 148, 179, 197, 230], "ζ = 1/2": [128, 128, 163, 180, 191, 239]}, "(ζ, ζ, 0)": {"ζ = 0": [0, 0, 0, 185, 185, 228], "ζ = 1/8*": [68, 70, 103, 180, 196, 221], "ζ = 1/4": [122, 131, 164, 190, 207, 219], "ζ = 3/8*": [155, 162, 165, 209, 233, 240], "ζ = 1/2": [166, 166, 166, 219, 247, 247]}, "(0, 0, ζ)": {"ζ = 0": [0, 0, 0, 185, 185, 228], "ζ = 1/8*": [36, 36, 49, 181, 181, 225], "ζ = 1/4*": [71, 71, 94, 171, 171, 214], "ζ = 3/8*": [102, 102, 135, 154, 154, 196], "ζ = 1/2": [125, 125, 136, 136, 164, 174]}}, "density_of_states": {"bin_width_cm-1": 20, "percent_of_modes": [0, 0, 1, 2, 4, 8, 12, 20, 14, 9, 13, 14, 4]}, "mean_frequency_cm-1": 169, "mean_frequency_by_element_cm-1": {"Mn": 179, "Ga": 158}, "debye_temperature_of_the_mean_frequency_K": 324, "widest_gap_cm-1": 0, "zero_point_energy_meV_per_atom": 31.4, "vibrational_free_energy_meV_per_atom": {"50 K": 31, "100 K": 28, "200 K": 11, "298 K": -17, "600 K": -146, "1000 K": -377}, "vibrational_entropy_J_per_K_mol_atoms": {"50 K": 2.1, "100 K": 9.5, "200 K": 22.8, "298 K": 31.9, "600 K": 48.8, "1000 K": 61.4}, "isochoric_heat_capacity_J_per_K_mol_atoms": {"50 K": 5.8, "100 K": 15.6, "200 K": 21.9, "298 K": 23.5, "600 K": 24.6, "1000 K": 24.8}, "isochoric_specific_heat_at_298_K_J_per_g_K": 0.377, "mean_on_site_force_constant_N_per_m": {"Mn": 111, "Ga": 110}, "rms_displacement_along_one_axis_at_298_K_Å": {"Mn": 0.079, "Ga": 0.077}, "rms_displacement_along_one_axis_at_0_K_Å": {"Mn": 0.044, "Ga": 0.041}, "rms_displacement_by_axis_at_298_K_Å": {"Mn": {"c": 0.085, "perpendicular to c": 0.076}, "Ga": {"c": 0.077, "perpendicular to c": 0.077}}}, "ground_state": {"method": "r²SCAN", "program": "dft", "energy_above_hull_meV_per_atom": 0, "magnetic_order": "antiferromagnetic"}, "notes_on_the_results": {"notes": ["The zone's boundary is listed only where a wave doubles the cell. The softest mode there has 57% of its kinetic energy on Mn and 43% on Ga. Mn moves furthest.", "The spectrum has no gap wider than 6 cm⁻¹.", "The forces are those of its calculated antiferromagnetic order at 0 K.", "The remaining notes are on the crystal's structure and ground state.", "Against the structure on which the magnetic orders were first compared, the lowest one's relaxation strains the crystal by up to 3.6%."]}, "run_times": {"this_property": ["r²SCAN single point (4 atoms, 3,920 k-points, spin-polarised): 44 s on 4 vCPUs (AMD EPYC).", "r²SCAN single point, 12 runs (spin-polarised): from 42 s (4 atoms, 3,920 k-points) to 9.2 min (16 atoms, 980 k-points) on 16 vCPUs, summing to 31 min.", "phonopy, phonon spectrum and thermal properties from given force constants (2 atoms): 1 s on 4 vCPUs (Intel Xeon).", "phonopy, phonon density of states from given force constants (2 atoms): 1 s on 4 vCPUs (Intel Xeon).", "phonopy, phonon dispersion from given force constants (2 atoms): 1 s on 4 vCPUs (Intel Xeon).", "Together these used 8.3 vCPU-hours."]}}